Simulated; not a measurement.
{"formula": "AcNiTcO6", "space_group": "P312", "property": "relaxed structure and formation energy", "method": {"name": "r²SCAN+U (U = 2.4 eV on Ni)", "program": "dft", "known_error": "On oxides and halides with a U in our tests, it missed measured formation enthalpies by 0.03 eV per atom and volumes by 1% on average."}, "notes": ["A learned potential took the relaxation's first steps, and DFT finished it. No distortion of lower symmetry was looked for, except any that an order of spins or orbitals brings, so the crystal may be unstable against one.", "The values with spin–orbit coupling rest on a further run, with no atom moved and the spins started along c. All the others leave it out.", "The hull is built from a list of measured and predicted phases of these elements, in the same method. Most of those were relaxed by a learned potential and then loosely by DFT, which in a few left the potential's cell as it was.", "The energies of the metals with a U, and of O₂, F₂ and Cl₂, each have a shift that is fitted to measured formation enthalpies.", "The density takes Tc's mass number as 98.", "Our list of phases has no other structure of this formula, so none was compared.", "Technetium and actinium have no stable isotopes, so this crystal is radioactive.", "In our tests on oxides of divalent Mn or Ni, the gap in r²SCAN with a U was mostly too narrow, by up to 1.8 eV.", "r²SCAN+U can choose the wrong magnetic order, or give one to a crystal that really has none."], "caution": "Some of these results are doubtful; see the notes after them.", "structure": {"cell": {"a": 5.215, "c": 5.225}, "sites": [["Ni", "1a", 0, 0, 0], ["Ac", "1d", "1/3", "2/3", 0.5], ["Tc", "1e", "2/3", "1/3", 0], ["O", "6l", 0.3545, 0.0603, 0.7942]], "relaxed_in": "r²SCAN+U (U = 2.4 eV on Ni)", "before_relaxation": {"source": "a calculated one from the Alexandria database", "space_group": "P312", "cell": {"a": 5.273, "c": 5.255}, "sites": [["Ni", "1a", 0, 0, 0], ["Ac", "1d", "1/3", "2/3", 0.5], ["Tc", "1e", "2/3", "1/3", 0], ["O", "6l", 0.3545, 0.0564, 0.7928]]}}, "values": {"formation_energy_eV_per_atom": -2.114, "energy_above_hull_meV_per_atom": 51, "band_gap_eV": 0.46, "gap_is_direct": false, "least_direct_gap_eV": 0.48, "density_g_per_cm3": 6.47, "volume_Å3_per_atom": 13.68, "magnetic_order": "ferromagnetic", "kind_of_order_is_decided_in_this_method": false, "net_moment_μB_per_formula_unit": 2.0, "formation_energy_with_spin_orbit_eV_per_atom": -2.113, "band_gap_with_spin_orbit_eV": 0.45, "dimensions_of_bonding": 3, "is_polar": false, "nearest_neighbours_Å": {"Tc–O": 1.88, "Ni–O": 2.02, "Ac–O": 2.52}, "neighbours": {"Ni": "6 O at 2.02 Å [NiO₆ octahedron, angles 75 to 98°]", "Ac": "6 O at 2.52 Å [AcO₆ octahedron, angles 87 to 96°]", "Tc": "6 O at 1.88 Å [TcO₆ octahedron, angles 82 to 98°]", "O": "1 Tc at 1.88 Å, 1 Ni at 2.02 Å (Tc–O–Ni 101°) and 1 Ac at 2.52 Å"}, "shortest_distances_of_other_pairs_Å": {"Ni–Tc": 3.01, "Ni–Ac": 3.99, "Ac–Tc": 3.99}, "lowest_mixture_of_other_formulas": [{"formula": "AcTc3O12", "space_group": "R3c", "share_of_atoms": 0.444, "formation_energy_eV_per_atom": -1.989, "structure_is_from": "Alexandria"}, {"formula": "AcNiO3", "space_group": "Pm-3m", "share_of_atoms": 0.208, "formation_energy_eV_per_atom": -2.481, "structure_is_from": "the Materials Project"}, {"formula": "Ac3Tc2O10", "space_group": "C2/m", "share_of_atoms": 0.208, "formation_energy_eV_per_atom": -2.85, "structure_is_by_analogy": true}, {"formula": "NiO", "space_group": "Fm-3m", "share_of_atoms": 0.139, "formation_energy_eV_per_atom": -1.234, "structure_is_from": "the Materials Project"}], "energy_above_that_mixture_meV_per_atom": 51}, "notes_on_the_results": {"notes": ["The lowest orders that were compared lie within 1 meV per magnetic atom of each other, so in this method the crystal would order only below about 10 K, if at all, unless other pairs of spins couple more strongly.", "Through its 6 O, Ni shares edges with 3 Tc, and corners with 6 Ac. Through its 6 O, Ac shares corners with 6 Ni and 6 Tc. Through its 6 O, Tc shares edges with 3 Ni, and corners with 6 Ac.", "The formation energy is relative to Ni's fitted energy, fcc Ac, hcp Tc and O₂'s fitted energy.", "The magnetic order is undecided, since the lowest states are too close to rank with confidence.", "The gap depends on the order: in r²SCAN+U and on the same k-points, another state, with opposed spins and no net moment, has a gap that is 0.11 eV wider.", "Occupations of the d shells' natural orbitals, out of 1 for each spin, with U = 2.4 eV on Ni: Ni, majority 1.00, 0.99 × 2, 0.98 × 2 and minority 0.99, 0.98 × 2, 0.17 × 2.", "The electrons with a U may settle in several states, and this is the lowest that a search found in this cell.", "The band gap is indirect, from a point near k = (0, 0, 0.1) to Γ. At their nearest, the two edges' k-points lie 0.12 Å⁻¹ apart. Both edges of the gap belong to the majority spin. The least direct gap within one spin lies at Γ. Here k is in the reciprocal axes of the conventional cell."]}, "run_times": {"relaxation_and_ground_state": ["The learned potential PET-OMat, first guess at the structure, which DFT may not use (9 atoms): 6 s on 4 vCPUs (Intel Xeon).", "r²SCAN+U single point, 10 runs: from 19 s (9 atoms, 150 k-points, light settings) to 1.9 min (9 atoms, 384 k-points, spin-polarised) on 4 vCPUs (Intel Xeon), summing to 7.5 min.", "r²SCAN+U single point, 5 runs (spin-polarised): from 11 s (18 atoms, 96 k-points, light settings) to 72 s (36 atoms, 96 k-points) on 16 vCPUs, summing to 3.2 min.", "r²SCAN+U relaxation (9 atoms, 150 k-points, spin-polarised, 6 steps): 68 s on 16 vCPUs (Intel Xeon).", "r²SCAN+U search for the lowest filling of the orbitals (9 atoms, 3×3×3 k-mesh, spin-polarised, light settings): 28 s on 4 vCPUs (Intel Xeon).", "r²SCAN+U single point with band energies (9 atoms, 384 k-points, bands at 118 k-points, spin-polarised): 18 s on 16 vCPUs (AMD EPYC).", "r²SCAN+U single point with band energies, 2 runs (9 atoms, spin-polarised): 54 s (5×5×5 k-mesh, bands at 14 k-points) and 1.9 min (384 k-points, bands at 9 k-points) on 4 vCPUs (Intel Xeon).", "r²SCAN+U+SOC single point with band energies (9 atoms, 5×5×5 k-mesh, bands at 14 k-points): 59 s on 16 vCPUs (Intel Xeon).", "Together these used 2.2 vCPU-hours."]}}